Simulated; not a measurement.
{"material": "amorphous SiO₂/largely crystalline HfO₂ with an oxide layer of B, at 10.9×10¹⁴ cations/cm²", "family": "thinner and thicker dipole layers between amorphous silica and largely crystalline hafnia", "design": {"dopant": "B", "codopant": null, "share": 50, "cations": 12}, "added_cations_1e14_per_cm2": {"B": 10.88}, "method": "Learned potentials made this structure. NEP89 quenched the two films, and PET-MAD relaxed them, and then, with every mass set to 25 u, melted the middle of the stack at 5000 K, held it at 3200 K for 4.5 ps, cooled it to 1400 K in 9 ps and then to 100 K, and relaxed it. r²SCAN at 500 eV (PAW, Γ point, dipole correction) then relaxed it for up to 12 steps, towards 0.12 eV/Å. Atoms tagged 0 stayed where the potentials put them, and those tagged 2 moved as one body. The undoped stacks' and crystalline oxides' values were calculated beforehand in the DFT code, with the same PAW files. A threshold shift is the vacuum step of a blank, which is the same stack with a layer of HfO₂, less this stack's. The blank's layer has as many cations as this one. What HSE06 adds to the blank is taken from a blank with eight. No cell was tested for whether bonds still join the silica to the hafnia.", "check_against_measurements": "At this dose the method failed its check. With La, Al and Y, mean shifts from the blank were 0.37 V off, where predicting no shift gives 0.29, though the three came out in the measured order. From the stack with no layer, which wasn't the check's zero, they were 0.20 V off. The measured values were interpolated or scaled from other doses, and the other elements and quantities are unchecked at this one. No measured shift was compared for B.", "limits": "There is no silicon channel, gate metal or fixed charge, and the layer was put at the interface by hand. The potentials have no explicit long-range electrostatics. PET-MAD's energies favour large dipoles more than r²SCAN's do, so it probably exaggerates differences between layers. The slab's free faces can set its gap. The melt's height is fixed by an assumed volume for each oxide, which the added thickness mostly repeats.", "note": "This is one small glass. Its step scatters from glass to glass by 0.6 to 1.2 V, depending on the layer, so only the mean of many is a prediction. A state's shares are as the DFT code divides it among the atoms, and another division would give other shares.", "zero_of_the_shifts": "The blank only adds HfO₂ to HfO₂, which should shift nothing, yet its vacuum step lies 0.41 ± 0.05 V from that of the stack with no layer, for an unknown cause. So the zero of these shifts is unsure by about that much, and those from the blank were mostly more negative than the measured ones. This layer's mean shift is negative from the blank and positive from the stack with no layer, so the calculation doesn't show which way it moves a threshold.", "threshold_shift_of_all_cells_V": {"mean": -0.184, "standard_error": 0.105, "cells": 127, "mean_from_the_stack_with_no_layer": 0.22}, "r2SCAN": {"vacuum_step_hafnia_less_silica_eV": -2.961, "slab_gap_eV": 3.429, "highest_filled_state_shares": {"O": 0.94, "Si": 0.0, "Hf": 0.03, "B": 0.03}, "lowest_empty_state_shares": {"O": 0.4, "Si": 0.0, "Hf": 0.59, "B": 0.0}, "threshold_shift_V": 1.087, "largest_force_left_eV_per_angstrom": 0.38, "dopants": {"B": {"effective_coordination_number": 2.97, "oxygen_bond_angstrom": 1.371, "share_of_its_oxygens_on_Si": 0.07, "share_of_its_oxygens_on_Hf": 0.59}}, "Si_O_Si_bridges": 47, "oxygens_on_one_Si": 2, "O_O_bonds": 0}, "structure_from_the_learned_potentials": {"cell_angstrom": [10.5, 10.5, 30.0], "elements": "O O O O Si O O Si O Si O Si O O O O O Si Si O O Si Si Si O Si O O O Si O O O Si Si O O O Si O Si O O Si O Si O O Si O O O O O Si O O O O O O Si O Si Si O O O Si O O Si O O Hf O O O O O Hf O Hf Hf O O O Hf Hf O Hf Hf O O Hf Hf O O O O O O O O O Hf O O Hf Hf O O O O O O O Hf O O O Hf Hf Hf O Hf Hf O O O Hf O O O Hf O O O Hf O Hf O Hf O B B B O O B O B B O O O B O O B B O O O O O B O B O O O B O", "tags": "111010101100111010101010011111110101000001110000000000011001110011110001112212122212112122222111111122121221212212112121112111222212211221112122111111111111111111111111111111", "positions_angstrom": [[1.82, 6.599, 10.062], [7.633, 8.392, 9.739], [9.732, 2.525, 12.157], [5.884, 2.443, 5.714], [0.571, 1.757, 11.647], [0.564, 1.267, 5.629], [7.105, 1.837, 12.157], [8.22, 1.629, 8.514], [8.705, 6.081, 9.715], [3.204, 5.712, 10.492], [4.979, 0.571, 7.479], [3.121, 4.092, 7.897], [6.297, 9.787, 11.794], [1.134, 9.465, 16.631], [0.449, 8.208, 12.622], [8.508, 2.124, 5.474], [8.856, 9.481, 11.686], [9.2, 8.319, 6.091], [1.567, 8.076, 9.268], [8.0, 7.351, 5.485], [5.644, 0.991, 10.002], [5.835, 0.018, 8.732], [7.487, 8.699, 11.334], [1.862, 1.843, 8.991], [3.276, 1.653, 5.845], [4.275, 7.947, 9.235], [8.418, 2.156, 9.996], [3.477, 4.937, 9.148], [9.872, 5.847, 12.046], [0.281, 6.682, 13.068], [7.846, 4.337, 11.517], [0.36, 8.824, 10.052], [7.012, 6.582, 7.762], [8.429, 5.851, 11.312], [3.934, 6.487, 6.384], [2.964, 8.846, 9.557], [9.583, 1.3, 7.711], [5.411, 6.386, 5.689], [4.66, 1.943, 6.664], [0.157, 7.94, 5.442], [6.974, 6.236, 6.161], [0.599, 0.193, 12.038], [3.133, 2.102, 9.98], [8.264, 2.751, 11.485], [1.915, 0.639, 7.9], [9.534, 1.0, 6.107], [1.792, 3.168, 8.029], [2.84, 7.321, 5.524], [8.152, 7.243, 8.722], [7.395, 0.229, 8.326], [2.162, 9.77, 5.639], [4.149, 7.168, 7.825], [7.429, 4.682, 5.843], [3.195, 5.057, 6.609], [1.643, 8.293, 6.022], [4.542, 1.801, 12.131], [4.385, 6.871, 10.485], [9.048, 9.944, 5.84], [7.467, 2.858, 7.756], [7.534, 7.126, 11.903], [3.41, 4.406, 11.521], [5.874, 0.934, 11.596], [4.41, 3.12, 7.753], [1.981, 0.748, 6.254], [3.321, 2.722, 11.489], [0.615, 1.776, 10.012], [5.434, 9.015, 9.045], [1.909, 2.437, 12.261], [7.337, 3.072, 6.148], [9.196, 7.953, 7.694], [1.437, 8.235, 7.618], [10.449, 9.304, 11.566], [5.855, 9.947, 15.401], [5.791, 1.915, 19.735], [2.224, 0.541, 24.13], [0.472, 6.939, 24.554], [3.757, 6.059, 14.488], [2.228, 9.788, 22.546], [7.981, 0.621, 20.348], [5.725, 9.795, 22.542], [9.223, 0.542, 24.128], [5.725, 7.268, 22.743], [9.2, 9.441, 20.331], [5.724, 0.545, 24.127], [7.247, 8.658, 20.844], [9.037, 1.136, 15.074], [5.724, 2.018, 22.737], [9.278, 2.261, 19.976], [7.476, 8.382, 23.026], [7.475, 4.499, 24.499], [5.724, 5.794, 24.131], [0.476, 3.127, 23.028], [3.976, 4.498, 24.503], [0.818, 5.75, 20.294], [5.648, 7.434, 19.766], [1.951, 1.138, 20.492], [5.69, 9.419, 18.876], [3.481, 9.147, 16.916], [10.11, 6.59, 14.545], [5.791, 3.729, 18.362], [0.475, 4.497, 24.5], [9.225, 7.263, 22.733], [2.27, 9.696, 19.664], [7.478, 6.942, 24.553], [6.884, 5.856, 20.219], [7.475, 3.131, 23.025], [2.225, 7.26, 22.74], [9.341, 4.166, 19.213], [3.973, 8.38, 23.03], [8.913, 5.459, 20.5], [7.475, 9.749, 24.501], [0.473, 9.747, 24.497], [7.623, 3.368, 20.946], [2.225, 2.01, 22.739], [3.888, 3.274, 20.982], [2.199, 2.521, 19.081], [3.972, 6.94, 24.558], [5.745, 4.014, 20.348], [9.226, 2.013, 22.739], [3.645, 1.413, 16.897], [9.189, 7.236, 19.642], [2.22, 4.293, 20.28], [3.974, 3.131, 23.028], [2.784, 3.12, 17.027], [3.932, 4.105, 15.786], [0.718, 7.499, 19.336], [2.224, 5.791, 24.132], [5.724, 4.546, 22.544], [3.974, 1.69, 24.554], [3.976, 9.748, 24.503], [4.954, 10.461, 17.025], [7.474, 1.692, 24.552], [9.222, 9.791, 22.543], [0.992, 2.938, 16.277], [6.057, 0.04, 20.515], [9.226, 4.54, 22.542], [0.474, 1.688, 24.558], [0.403, 8.537, 21.01], [9.594, 2.534, 16.37], [4.227, 5.707, 20.134], [9.224, 5.793, 24.126], [6.314, 1.479, 17.468], [0.476, 8.376, 23.025], [2.227, 4.539, 22.547], [10.378, 9.494, 17.163], [2.236, 8.748, 17.144], [0.303, 6.203, 15.666], [7.775, 6.48, 16.369], [4.095, 8.431, 20.782], [8.751, 5.541, 16.466], [6.4, 7.718, 14.901], [3.992, 5.766, 18.72], [8.78, 10.327, 15.292], [10.07, 5.999, 16.806], [4.798, 6.663, 18.112], [10.171, 9.214, 18.505], [2.411, 6.032, 14.439], [9.278, 9.718, 16.426], [0.043, 0.624, 20.422], [6.757, 9.044, 14.947], [4.517, 5.206, 15.265], [7.979, 9.513, 14.521], [2.989, 4.889, 18.36], [1.968, 7.606, 17.86], [1.654, 5.978, 15.604], [8.61, 4.23, 16.178], [5.988, 2.361, 18.401], [1.791, 6.101, 13.212], [3.418, 9.579, 20.341], [9.356, 1.748, 18.119], [3.945, 0.323, 20.717], [5.846, 5.461, 15.453], [6.648, 6.552, 15.557], [0.65, 3.025, 20.95]]}, "structure_after_r2SCAN": {"cell_angstrom": [10.5, 10.5, 30.0], "elements": "O O O O Si O O Si O Si O Si O O O O O Si Si O O Si Si Si O Si O O O Si O O O Si Si O O O Si O Si O O Si O Si O O Si O O O O O Si O O O O O O Si O Si Si O O O Si O O Si O O Hf O O O O O Hf O Hf Hf O O O Hf Hf O Hf Hf O O Hf Hf O O O O O O O O O Hf O O Hf Hf O O O O O O O Hf O O O Hf Hf Hf O Hf Hf O O O Hf O O O Hf O O O Hf O Hf O Hf O B B B O O B O B B O O O B O O B B O O O O O B O B O O O B O", "tags": "111010101100111010101010011111110101000001110000000000011001110011110001112212122212112122222111111122121221212212112121112111222212211221112122111111111111111111111111111111", "positions_angstrom": [[1.85, 6.575, 10.055], [7.665, 8.396, 9.758], [9.759, 2.459, 12.182], [5.884, 2.443, 5.714], [0.604, 1.706, 11.655], [0.564, 1.267, 5.629], [7.13, 1.834, 12.159], [8.22, 1.629, 8.514], [8.719, 6.076, 9.707], [3.234, 5.695, 10.478], [4.979, 0.571, 7.479], [3.121, 4.092, 7.897], [6.35, 9.784, 11.802], [0.795, 8.744, 16.835], [0.547, 8.164, 12.712], [8.508, 2.124, 5.474], [8.911, 9.393, 11.78], [9.2, 8.319, 6.091], [1.585, 8.057, 9.269], [8.0, 7.351, 5.485], [5.661, 0.987, 10.009], [5.835, 0.018, 8.732], [7.528, 8.672, 11.356], [1.862, 1.843, 8.991], [3.276, 1.653, 5.845], [4.287, 7.94, 9.234], [8.441, 2.15, 9.998], [3.516, 4.929, 9.137], [9.93, 5.883, 12.019], [0.358, 6.622, 13.099], [7.928, 4.323, 11.546], [0.388, 8.771, 10.107], [7.012, 6.582, 7.762], [8.476, 5.846, 11.307], [3.934, 6.487, 6.384], [2.975, 8.836, 9.566], [9.583, 1.3, 7.711], [5.411, 6.386, 5.689], [4.66, 1.943, 6.664], [0.157, 7.94, 5.442], [6.974, 6.236, 6.161], [0.65, 0.146, 12.058], [3.138, 2.078, 9.981], [8.304, 2.732, 11.489], [1.915, 0.639, 7.9], [9.534, 1.0, 6.107], [1.792, 3.168, 8.029], [2.84, 7.321, 5.524], [8.152, 7.243, 8.722], [7.395, 0.229, 8.326], [2.162, 9.77, 5.639], [4.149, 7.168, 7.825], [7.429, 4.682, 5.843], [3.195, 5.057, 6.609], [1.643, 8.293, 6.022], [4.561, 1.77, 12.132], [4.409, 6.86, 10.482], [9.048, 9.944, 5.84], [7.467, 2.858, 7.756], [7.549, 7.091, 11.902], [3.423, 4.377, 11.494], [5.906, 0.92, 11.596], [4.41, 3.12, 7.753], [1.981, 0.748, 6.254], [3.342, 2.698, 11.481], [0.629, 1.754, 10.026], [5.445, 9.013, 9.052], [1.936, 2.404, 12.272], [7.337, 3.072, 6.148], [9.196, 7.953, 7.694], [1.437, 8.235, 7.618], [10.507, 9.237, 11.63], [5.687, 9.077, 15.723], [5.474, 1.158, 20.055], [1.93, -0.192, 24.388], [0.178, 6.206, 24.812], [3.697, 5.15, 14.405], [1.934, 9.055, 22.804], [7.685, -0.135, 20.55], [5.431, 9.062, 22.8], [8.93, -0.191, 24.386], [5.431, 6.535, 23.001], [8.911, 8.687, 20.553], [5.43, -0.188, 24.385], [6.952, 7.896, 21.093], [8.906, 0.255, 15.206], [5.43, 1.285, 22.995], [8.99, 1.517, 20.16], [7.182, 7.649, 23.284], [7.181, 3.766, 24.757], [5.43, 5.061, 24.389], [0.182, 2.394, 23.286], [3.682, 3.766, 24.761], [0.636, 5.059, 20.546], [5.36, 6.66, 20.029], [1.652, 0.39, 20.713], [5.36, 8.626, 19.142], [3.15, 8.398, 17.111], [10.184, 6.414, 14.57], [5.455, 2.913, 18.614], [0.181, 3.764, 24.757], [8.931, 6.53, 22.991], [1.943, 8.801, 19.913], [7.184, 6.209, 24.811], [6.622, 5.098, 20.452], [7.182, 2.398, 23.283], [1.931, 6.527, 22.998], [9.12, 3.455, 19.5], [3.68, 7.647, 23.288], [8.648, 4.747, 20.758], [7.181, 9.016, 24.759], [0.179, 9.014, 24.755], [7.34, 2.616, 21.196], [1.931, 1.277, 22.996], [3.591, 2.538, 21.241], [1.923, 1.75, 19.307], [3.679, 6.207, 24.816], [5.466, 3.252, 20.598], [8.932, 1.28, 22.996], [3.441, 0.652, 17.148], [8.985, 6.494, 19.886], [1.935, 3.539, 20.5], [3.68, 2.398, 23.286], [2.584, 2.358, 17.224], [3.693, 3.365, 15.976], [0.537, 6.831, 19.618], [1.93, 5.058, 24.39], [5.43, 3.813, 22.802], [3.68, 0.957, 24.812], [3.682, 9.016, 24.761], [4.686, 9.636, 17.261], [7.18, 0.959, 24.81], [8.928, 9.058, 22.801], [0.803, 2.095, 16.483], [5.761, -0.722, 20.751], [8.932, 3.807, 22.8], [0.181, 0.956, 24.815], [0.083, 7.838, 21.298], [9.415, 1.682, 16.487], [3.976, 4.943, 20.363], [8.93, 5.06, 24.383], [6.04, 0.622, 17.822], [0.182, 7.644, 23.283], [1.933, 3.806, 22.805], [10.042, 8.721, 17.384], [1.892, 8.002, 17.302], [0.254, 5.631, 15.547], [7.73, 5.648, 16.147], [3.794, 7.642, 21.058], [8.672, 4.677, 16.285], [6.118, 6.891, 15.0], [3.735, 4.997, 18.937], [8.538, 9.479, 15.466], [9.989, 5.088, 16.545], [4.537, 5.906, 18.344], [9.884, 8.462, 18.741], [2.382, 5.462, 14.361], [8.916, 8.915, 16.679], [-0.247, -0.117, 20.623], [6.535, 8.193, 15.126], [4.341, 4.374, 15.349], [7.741, 8.681, 14.678], [2.73, 4.128, 18.588], [1.588, 6.843, 17.986], [1.592, 5.328, 15.485], [8.443, 3.35, 16.158], [5.668, 1.546, 18.692], [1.84, 5.941, 13.198], [3.098, 8.761, 20.581], [9.101, 1.047, 18.308], [3.612, -0.48, 20.898], [5.67, 4.614, 15.603], [6.484, 5.702, 15.552], [0.39, 2.264, 21.196]]}, "run_times": ["melt and quench of 2 cells with the learned potential PET-MAD, 64 runs (174 atoms): 2,327 to 4,877 s each on 4 vCPUs (AMD EPYC, Intel Xeon).", "r²SCAN relaxation, 128 runs (174 atoms): 106 to 581 s each on 16 vCPUs (AMD EPYC, Intel Xeon).", "HSE06 single point, 4 runs (174 atoms): 406 to 969 s each on 16 vCPUs (AMD EPYC, Intel Xeon)."]}